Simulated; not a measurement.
{"formula": "TeClF3", "space_group": "P4_1", "property": "electric field gradients and quadrupole couplings", "method": {"name": "r²SCAN+rVV10", "program": "dft", "known_error": "In our tests on 74 crystals, 83 quadrupole couplings of various elements lay typically 10% from the measured ones, and within 25% four times in five, though small ones can be far off."}, "notes": ["The gradients are for atoms at rest. Vzz is the tensor's principal value of largest size. A coupling is the size of eQVzz/h, for the isotope's tabulated quadrupole moment Q (Stone, IAEA, INDC(NDS)-0833, 2021). A site's number counts its element's sites in the structure's order.", "Spin–orbit coupling is left out, which can move the gradients at and beside Te. In our tests it moved some heavy elements' by next to nothing, and Bi's in Bi₂Se₃ by over half.", "The remaining notes are on the crystal's structure and ground state.", "In a crystal of molecules, the gap in r²SCAN+rVV10 was typically 35 to 45% narrower than by G₀W₀ in our tests.", "With spin–orbit coupling a gap in r²SCAN+rVV10 is usually too narrow, so it needn't be nearer the real one than the gap without."], "caution": "The crystal's structure or ground state is in some doubt; see the notes after the results.", "values": {"sites": {"Te": {"Vzz_1e21_V_per_m2": -42.5, "asymmetry": 0.17}, "Cl": {"Vzz_1e21_V_per_m2": 26.3, "asymmetry": 0.07, "Vzz_axis": "towards a neighbouring Te", "isotope": "35Cl", "quadrupole_coupling_size_MHz": 52.0, "highest_NQR_line_MHz": 26.0}, "F1": {"Vzz_1e21_V_per_m2": 13.4, "asymmetry": 0.13}, "F2": {"Vzz_1e21_V_per_m2": 19.2, "asymmetry": 0.08}, "F3": {"Vzz_1e21_V_per_m2": 14.3, "asymmetry": 0.05}}}, "structure": {"cell": {"a": 5.721, "c": 13.331}, "sites": [["Te", "4a", 0.1753, 0.2822, 0], ["Cl", "4a", 0.1521, 0.6298, 0.0883], ["F", "4a", -0.0185, 0.8703, 0.6208], ["F", "4a", 0.1344, 0.6932, 0.4583], ["F", "4a", 0.24, 0.469, 0.8799]], "relaxed_in": "r²SCAN+rVV10", "starting_structure": "a calculated one from the Alexandria database"}, "ground_state": {"method": "r²SCAN+rVV10", "program": "dft", "energy_above_hull_meV_per_atom": 50, "magnetic_order": "none"}, "notes_on_the_results": {"notes": ["Among the atoms of Cl, Vzz lies along 4 different directions.", "By Löwdin's projections, Cl's p orbital along the axis of Vzz holds 1.45 electrons, and the two across it 1.93 each on average. These counts move charge from anions to cations, so they compare only between sites with like neighbours, and to about 0.03 electron. In our tests such counts followed large changes of a gradient, but not always those of about 10%.", "The remaining notes are on the crystal's structure and ground state.", "The crystal's relaxation moved far from the starting structure."]}, "run_times": {"this_property": ["r²SCAN+rVV10 single point with electric field gradients (20 atoms, 100 k-points): 31 s on 16 vCPUs (Intel Xeon).", "r²SCAN+rVV10 single point (20 atoms, 100 k-points): 18 s on 16 vCPUs (Intel Xeon).", "Together these used 13 vCPU-minutes."]}}